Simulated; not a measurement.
{"formula": "LaScMg2", "space_group": "P4/mmm", "property": "orbital make-up of the electronic states", "method": {"name": "r²SCAN, with Löwdin's projections of the states", "program": "our DFT code", "known_error": "In our tests on 61 crystals, our DFT code and VASP agreed within 0.05 eV on a centre and 1 point on a share nine times in ten, but another choice of orbitals often changes a share by 10 to 60% of itself, and typically moves a centre by 0.1 eV, or by 0.3 for an early metal's d and 0.7 for a metal's p."}, "notes": ["Our DFT code projects the states on free atoms' orbitals, made orthogonal by Löwdin's method, and our own script averages over energy, so counts and shares are approximate.", "A shell's centre is the mean energy of the middle 80% of its filled states, over all its element's atoms, and its marks are the means around their 10% and 90% points. Its count includes its share of the bonds, so a formally empty shell has one too.", "Energies are from the Fermi level, and states are counted down to −12 eV, or −17 for La 5d and Sc 3d. A shell may have gaps between its marks, so its centre is a mean and needn't be a level. Weight in a distant band can pull a mark far out, and the centre too.", "Densities of states are of both spins, and are converged to about 5%, except beside narrow peaks and in dips. Those at the Fermi level are averaged over about 0.1 eV, so beside a steep edge they take in its tail.", "The rest of the states lies in shells that aren't named, such as most elements' outer s, or in no orbital, as between the atoms. Most metals' empty p shells aren't projected on, so their neighbours' counts and shares take in part of that weight.", "The d shells of La and Sc are wide enough to take in part of the neighbours' states, so their weight in the filled states and at the Fermi level can be too high.", "The f shell of La is empty in the free atom, so its count is mixed in from other states, and its weight in the filled states and at the Fermi level depends much on the projection."], "caution": "The crystal's structure or ground state is in some doubt; see the notes after the results.", "values": {"filled_shells": {"La 5d": {"electrons_per_atom": 2.8, "centre_eV": -1.07, "lower_mark_eV": -2.7, "upper_mark_eV": -0.2}, "La 4f": {"electrons_per_atom": 0.1, "centre_eV": -0.6, "lower_mark_eV": -1.8, "upper_mark_eV": -0.1}, "Sc 3d": {"electrons_per_atom": 2.0, "centre_eV": -0.88, "lower_mark_eV": -2.5, "upper_mark_eV": -0.2}}, "states_at_the_fermi_level_per_eV_per_atom": 0.97, "mean_states_per_eV_per_atom_in_ranges_from_the_fermi_level": {"−1.5 to 0 eV": 0.89, "−0.3 to 0 eV": 1.12, "0 to 0.3 eV": 0.86, "0 to 1.5 eV": 1.09}, "shares_at_the_fermi_level_percent": {"La 5d": 39, "Sc 3d": 30, "La 4f": 4, "the rest": 27}, "states_at_the_fermi_level_per_eV_per_atom_of_its_element": {"La 5d": 1.53, "La 4f": 0.14, "Sc 3d": 1.16}}, "structure": {"cell": {"a": 3.656, "c": 8.156}, "sites": [["La", "1a", 0, 0, 0], ["Sc", "1b", 0, 0, 0.5], ["Mg", "2h", 0.5, 0.5, 0.2857]], "relaxed_in": "r²SCAN", "starting_structure": "a calculated one from the Alexandria database"}, "ground_state": {"method": "r²SCAN", "program": "our DFT code", "energy_above_hull_meV_per_atom": 54, "magnetic_order": "ferrimagnetic"}, "notes_on_the_results": {"notes": ["Within 1.5 eV of the Fermi level the density of states, per eV and atom and averaged over about 0.1 eV, is highest (1.67) at the upper end of that range. Within 1.5 eV of the Fermi level it is lowest (0.35) at the lower end of that range.", "The remaining notes are on the crystal's structure and ground state.", "Another structure of this formula, one built by analogy in space group Fm-3m, lies 8 meV per atom below the crystal.", "DFT often gives a metal weak moments that the real one lacks, so this one's may not be real."]}, "run_times": {"this_property": ["Our DFT code, r²SCAN single point with density of states (4 atoms, 500 k-points, 2,592-point k-mesh for the density of states, spin-polarised): 18 s on 16 vCPUs (AMD EPYC)."]}}